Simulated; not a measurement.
{"formula": "Zr5Te6", "space_group": "P-3m1", "property": "core-level shift in X-ray photoemission", "of": {"line": "Te 3d", "reference": "NiTe₂, in space group 164"}, "method": {"name": "r²SCAN without spin–orbit coupling, with a core electron lifted to the Fermi level on one atom in a supercell of 66 atoms, and the valence electrons relaxed (ΔSCF). Our own script subtracts the reference crystal's result", "program": "VASP 6.6.1", "known_error": "In our tests on 43 lines of metals it missed the measured shifts by 0.3 eV on average, and Pd's and Pt's in intermetallics were about 0.6 too high."}, "notes": ["The sites of Te are numbered as the structure lists them, and a value without a site is the mean over its atoms.", "A positive shift is a higher binding energy than the reference's. The initial-state part is from the level's depth in the ground state, and the screening part is positive where the hole is screened less well than in the reference. Satellites, vibrations and surfaces are left out.", "The level's depth is from the crystal's own cell, and the screening part from two runs of the supercell with the same settings, with the hole and without. There the hole's atom is a species of its own, and the others may have softer PAW files.", "The reference was calculated at its measured structure."], "values": {"binding_energy_from_the_fermi_level_eV": 572.98, "binding_energy_shift_eV": 0.36, "initial_state_part_eV": -0.23, "screening_part_eV": 0.59, "binding_energy_from_the_fermi_level_by_site_eV": {"Te1": 572.96, "Te2": 573.02, "Te3": 572.97}, "binding_energy_shift_by_site_eV": {"Te1": 0.34, "Te2": 0.4, "Te3": 0.35}, "initial_state_part_by_site_eV": {"Te1": -0.25, "Te2": -0.18, "Te3": -0.25}, "screening_part_by_site_eV": {"Te1": 0.59, "Te2": 0.58, "Te3": 0.6}, "counted_from": "the Fermi level", "reference_counted_from": "the Fermi level"}, "structure": {"cell": {"a": 11.764, "c": 7.111}, "sites": [["Zr", "1a", 0, 0, 0], ["Zr", "2d", "1/3", "2/3", 0.4888], ["Zr", "6g", 0.2976, 0, 0], ["Zr", "6h", 0.3634, 0, 0.5], ["Te", "6i", 0.1068, 0.8932, 0.2898], ["Te", "6i", 0.2244, 0.7756, 0.7546], ["Te", "6i", 0.441, 0.559, 0.2083]], "relaxed_in": "r²SCAN+rVV10", "starting_structure": "a calculated one from the Materials Project"}, "ground_state": {"method": "r²SCAN+rVV10", "program": "our DFT code", "energy_above_hull_meV_per_atom": 21, "magnetic_order": "none"}, "run_times": {"this_property": ["VASP, r²SCAN ground state with its core levels, 2 runs: 87 s (3 atoms, 3,757 k-points) and 14 min (33 atoms, 144 k-points) on 16 vCPUs (AMD EPYC).", "VASP, r²SCAN ΔSCF core-level binding energy from a ground state and a core-hole run, 4 runs: from 10 min (54 atoms, 25 k-points) to 30 min (66 atoms, 18 k-points) on 16 vCPUs, summing to 83 min.", "Together these used 26 vCPU-hours.", "Its runs, timed or not, include those on its reference."]}}